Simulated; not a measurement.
{"formula": "Cd4SeS3", "space_group": "Pmn2_1", "property": "point defect", "of": {"defect": "S vacancy", "site": ["S", "4b", 0.2491, 0.3342, 0.1104]}, "method": {"name": "HSE06 supercell at one k-point, with the atoms held where r²SCAN+rVV10 left them after a search in PBEsol, and corrected for its size", "program": "VASP 6.6.1, with our DFT code for the band gap and the permittivities, and pydefect 0.10.1 for the correction", "known_error": "Seven anion vacancies' levels were 0.5 eV from measured ones on average."}, "notes": ["The remaining notes are on the crystal's structure and ground state.", "The gap in r²SCAN+rVV10 is typically 20 to 30% too narrow, by our tests."], "caution": "Some of these results are doubtful; see the notes after them.", "structure": {"cell": {"a": 8.371, "b": 7.25, "c": 6.812}, "sites": [["Cd", "2a", 0, 0.163, 0], ["Cd", "2a", 0, 0.8217, 0.4838], ["Cd", "4b", 0.2439, 0.6624, 0.9828], ["Se", "2a", 0, 0.1649, 0.6116], ["S", "2a", 0, 0.8295, 0.1113], ["S", "4b", 0.2491, 0.3342, 0.1104]], "relaxed_in": "r²SCAN+rVV10", "starting_structure": "a calculated one from the Alexandria database"}, "values": {"host_band_gap_eV": 2.04, "stable_charges": [2, 0], "further_charges_may_be_stable": true, "transition_levels": [{"charges": "+2/0", "above_valence_band_eV": 1.23, "below_conduction_band_eV": 0.81}]}, "ground_state": {"method": "r²SCAN+rVV10", "program": "our DFT code", "energy_above_hull_meV_per_atom": 2, "magnetic_order": "none"}, "notes_on_the_results": {"notes": ["Charges from +2 to 0 were calculated, in a supercell of 48 atoms whose images lie 9.9 Å apart. There, at one mean-value k-point, away from Γ, VASP relaxed eight defect structures with PBEsol, and then, with r²SCAN+rVV10, the best at each charge that the defect held. A relaxation stops, often at its first step in the second functional, once it is predicted to gain under 4 meV more in the first or 8 meV in the second, and that gain is counted. One that runs out of steps may have up to 50 meV left. The size correction (after Kumagai and Oba) uses a static permittivity of 8.8 to 9.4 by axis. Of two sites it is on the one that is lowest at a charge of +2, by 0.07 eV in PBEsol. Its other charges were started only there, and on another site its levels may differ.", "VASP then ran HSE06 on four of the defect's structures and on the perfect cell, with the atoms held. Those are the states that were stable in r²SCAN or might become so, and the hybrid hasn't tested any other charge. The valence-band top is the perfect cell's highest level, moved by r²SCAN's step from its k-point to the true top, and the gap of 2.0 eV is HSE06's by our DFT code.", "As the Fermi level rises through the gap, the defect's charge goes from +2 to 0. (+2/0) lies 1.23 eV above the valence-band top and 0.81 eV below the conduction-band bottom. It takes more than one electron at once (negative U), and there the charge +1 lies 0.47 eV higher. No negative state was found to be stable in the gap.", "Counting from the valence-band top, the study from r²SCAN+rVV10's energies, in the same gap, has (+2/0) at 0.99 eV.", "At a charge of +2, its 4 nearest Cd (at first 2.54 Å away) move about 0.65 Å outwards. At a charge of 0, its 4 nearest Cd (at first 2.54 Å away) move by up to 0.4 Å outwards and 0.6 Å inwards.", "No run was made at a negative charge, since the search stops where PBEsol shows no level of the defect's own for more electrons, so such a state isn't ruled out."]}, "run_times": {"this_property": ["Our DFT code, r²SCAN single point, 2 runs (16 atoms): 15 s (24 k-points) and 40 s (96 k-points) on 4 vCPUs (AMD EPYC).", "Our DFT code, r²SCAN single point with band energies (16 atoms, 24 k-points, bands at 72 k-points): 18 s on 16 vCPUs (AMD EPYC).", "Our DFT code, r²SCAN single point with band energies (16 atoms, 24 k-points, bands at 5 k-points): 21 s on 4 vCPUs (AMD EPYC).", "Our DFT code, HSE06 single point (16 atoms, 36 k-points): 2.8 min on 16 vCPUs (AMD EPYC).", "Our DFT code, r²SCAN single point with band energies (16 atoms, 54 k-points, bands at 4 k-points): 33 s on 4 vCPUs (Intel Xeon Platinum 8259CL).", "Our DFT code, r²SCAN DFPT Γ-point phonons, permittivity and Born charges with their ground state (16 atoms, 36 k-points, 100-point k-mesh for the density and further k-points of its own for the field's response): 7.2 min on 4 vCPUs (Intel Xeon 6975P-C).", "pydefect, finite-size charge corrections, 13 runs: 2 to 5 s each on 4 vCPUs, summing to 32 s.", "Its runs, timed or not, include those on the perfect crystal, and the semilocal search for the defect's structures."]}}